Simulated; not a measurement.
{"formula": "Sr3TaAs4", "space_group": "Pnma", "property": "band gap", "method": {"name": "HSE06, without phonons or spin–orbit coupling, but for the values that name the coupling", "program": "dft", "known_error": "In our tests HSE06 closed several narrow gaps, of up to 0.3 eV, and an optical one of 0.75 eV. A zero can also be false where the real crystal has a lower symmetry."}, "caution": "The crystal's structure or ground state is in some doubt; see the notes after the results.", "structure": {"cell": {"a": 8.817, "b": 10.563, "c": 9.604}, "sites": [["Sr", "4c", 0.1351, 0.25, 0.0802], ["Sr", "8d", 0.0576, 0.5501, 0.3058], ["Ta", "4c", 0.236, 0.25, 0.522], ["As", "4c", 0.1864, 0.25, 0.7676], ["As", "4c", 0.4907, 0.25, 0.0985], ["As", "8d", 0.1444, 0.5407, 0.9791]], "relaxed_in": "r²SCAN+rVV10", "starting_structure": "a calculated one from the Alexandria database"}, "values": {"band_gap_eV": 0.0, "band_gap_with_spin_orbit_eV": 0.0}, "ground_state": {"method": "r²SCAN+rVV10", "program": "dft", "energy_above_hull_meV_per_atom": 67, "band_gap_eV": 0.0, "band_gap_with_spin_orbit_eV": 0.0, "magnetic_order": "none"}, "notes_on_the_results": {"notes": ["The valence and conduction bands overlap, by at least 0.17 eV.", "When HSE06 is made self-consistent with spin–orbit coupling, any gap is still under 0.05 eV.", "The remaining notes are on the crystal's structure and ground state.", "The ground state's bands, in r²SCAN+rVV10, touch or overlap only slightly, and that functional can close a real gap."]}, "run_times": {"this_property": ["HSE06 single point with band energies (32 atoms, 12 k-points, bands at 6 k-points): 57 s on 32 vCPUs (Intel Xeon).", "HSE06+SOC single point with band energies (32 atoms, 12 k-points, bands at 3 k-points): 24 min on 8 vCPUs (Intel Xeon).", "Together these used 3.8 vCPU-hours."]}}